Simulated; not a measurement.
{"formula": "Zr5Al3", "space_group": "I4/mcm", "property": "electron–phonon coupling and superconductivity", "method": {"name": "An attempt at harmonic phonons and their coupling to the electrons by linear response in r²SCAN, without spin–orbit coupling, and then at the isotropic Eliashberg equations, with an assumed μ* of 0.13, the conventional value (arXiv:cond-mat/9604124), which we take at the phonons' root mean square energy", "program": "dft", "known_error": "In our tests on 39 superconductors it gave 0.3 to 5.5 times the measured transition temperature, and typically 1.3 times, on 20 its λ was typically 1.5 times the value inferred from experiment, and a few metals that hardly superconduct, or don't, got transitions of up to 12 K."}, "notes": ["The remaining notes are on the crystal's structure and ground state.", "r²SCAN can give a metal moments that are too large, or that the real one lacks, and can choose the wrong order."], "caution": "Some of these results are doubtful; see the notes after them.", "structure": {"cell": {"a": 11.117, "c": 5.369}, "sites": [["Zr", "4b", 0, 0.5, 0.25], ["Zr", "16k", 0.0783, 0.2193, 0], ["Al", "4a", 0, 0, 0.25], ["Al", "8h", 0.1636, 0.6636, 0]], "relaxed_in": "r²SCAN", "starting_structure": "a calculated one from the Materials Project"}, "values": {"electron_phonon_coupling_lambda": null, "superconducting_temperature_K": null}, "ground_state": {"method": "r²SCAN", "program": "dft", "energy_above_hull_meV_per_atom": 23, "magnetic_order": "ferromagnetic", "kind_of_order_is_decided_in_this_method": false}, "notes_on_the_results": {"notes": ["No value is given. The ground state has moments, which a run in PBEsol didn't keep, and this calculation is of the crystal without them.", "Its Fermi surface has features that are too fine for the mesh. There were 2 runs, in which the phonons' mesh, the k-points and the Fermi surface's mesh stood for supercells of the following widths. At 11, 33 and 89 Å, the Fermi surface wasn't well resolved, and λ was 0.87. At 11, 33 and 133 Å, the Fermi surface wasn't well resolved, and λ was 0.88. No larger mesh was tried, by our limits on a calculation's memory and time. The run's numbers follow all the same. They may be far off.", "The DFT code relaxed the crystal again in r²SCAN, where its volume is 0.5% smaller. Linear response gave its harmonic phonons and their coupling to the electrons, on a mesh that stands for a supercell 11 Å wide. The electrons' smearing of 0.4 eV, with which the phonons were calculated, can hide a weak charge-density wave. For the sums over the Fermi surface, the phonons and their coupling were interpolated onto a much denser mesh.", "Coupling: λ = 0.88, with 1.56 states per eV per atom at r²SCAN's Fermi level. The density of states is averaged over much less than 0.1 eV, and a mean over that range differs from it. The phonons that couple have a logarithmic mean of 14.3 meV and a root mean square of 17.3 meV, so λ⟨ω²⟩ = 263 meV². That product goes inversely as the mass of the atoms that move, so it weighs light atoms most, and compares the strength of scattering only between crystals of like masses. The highest phonon is 46.6 meV.", "Phonons under 14.4 meV give half of λ. By wavevector, the 43% of the zone that couples most strongly gives half. The three lowest of the 48 branches give 21%. By the atoms that move, Zr gives 0.73 and Al gives 0.15.", "Transition: the isotropic Eliashberg equations give 7.4 K with an assumed repulsion of μ* = 0.13 at the phonons' root mean square energy, 9.2 K with 0.10 and 5.8 K with 0.16. McMillan's formula gives 7.7 K, and Allen and Dynes's 8.1 K.", "The anisotropic equations, which let the gap vary over the Fermi surface as it can in a clean crystal, and follow the density of states away from the Fermi level, give 8.5 K. At a quarter of that temperature, the middle 90% of the states at the Fermi level have gaps of 1.15 to 1.72 meV, a spread of 42% of their mean.", "The coupling makes the electrons 1 + λ = 1.88 times as heavy, and with that their heat capacity over the temperature is γ = 55.14 mJ/(mol K²) per formula unit. The bands alone give a plasma energy of E = 2.0 eV and a Fermi speed of v = 0.15 × 10⁶ m/s, in the mean over directions. Without defects, the London penetration depth is then ħc√(1 + λ)/E = 132 nm. Mitrović's fit gives a superconducting gap of Δ = 1.2 meV for the isotropic transition, and so a coherence length of ħv/(πΔ(1 + λ)) = 13.6 nm.", "With an eighth of the points on the mesh for the Fermi surface, λ comes out within 1%, and the transition within 0.1 K. The density of states on the mesh for the Fermi surface is 16% above the converged one, so λ is probably about as much too high. The figure that is given for the states at the Fermi level is the converged one, and not the mesh's. These numbers are from the run at 11, 33 and 133 Å. The phonons were calculated directly at none of the wavevectors that would double the primitive cell, so an instability there could be missed.", "The Fermi level lies on a narrow peak, where the density of states is 41% above its mean over about 0.2 eV either way. The smeared phonons don't feel that peak, and scattering would wash it out, so λ may be too high. Spin fluctuations are left out, and if they are strong here they would lower the transition, or remove it.", "The remaining notes are on the crystal's structure and ground state.", "Learned potentials relaxed some other structures of this formula and put them higher, and DFT didn't calculate them, so one may still be lower.", "The magnetic order is undecided, since the lowest states are too close to rank with confidence."]}, "run_times": {"this_property": ["r²SCAN single point (16 atoms, 24 k-points): 10 s on 4 vCPUs (Intel Xeon).", "r²SCAN single point (16 atoms, 320 k-points): 11 s on 16 vCPUs (Intel Xeon).", "r²SCAN relaxation (16 atoms, 160 k-points, 4 steps): 15 s on 16 vCPUs (Intel Xeon).", "r²SCAN DFPT electron–phonon coupling with its ground state, Boltzmann resistivity and Eliashberg equations, 2 runs (16 atoms, 81 k-points, 3-point q-mesh): 48 min (1,536-point fine k- and q-mesh) and 56 min (5,184-point fine k- and q-mesh) on 60 vCPUs (Intel Xeon).", "Together these used 105 vCPU-hours."]}}